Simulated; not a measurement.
{"formula": "BaCa2IrO5", "space_group": "Immm", "property": "optical response and colour of a metal", "method": {"name": "r²SCAN", "program": "dft", "known_error": "In our tests on 21 metals, its reflectance near 633 nm missed the measured one by 4 percentage points in the median, but by 19 to 28 in copper, TiN and AuAl₂, and in an earlier test by 38 in VN."}, "notes": ["The spectrum is that of independent particles, without local fields or spin–orbit coupling. The free electrons' damping isn't calculated, but taken as 0.1 eV. The transitions between bands are smeared by 0.1 eV, and their lifetimes, which would smooth peaks and dips, are left out.", "A reflectance is a flat surface's at normal incidence, and the colour is that of its mirror reflection in daylight. They and ε are means over polarisations. The film is free-standing and has that mean ε, and the sunlight is AM1.5G. The sphere is far smaller than the wavelength, and a value for a range is a mean over photon energy. The dip is the lowest clear local minimum from 390 to 750 nm, and its place is only rough.", "The lowest plasmon is taken as the first energy at which ε₁ rises through zero with an ε₂ under 2, or under 5 if that zero is sharp. The strongest peak of energy loss can lie far higher."], "caution": "Some of these results are doubtful; see the notes after them.", "values": {"unscreened_plasma_energy_of_free_electrons_eV": 2.52, "least_unscreened_plasma_energy_over_polarisations_eV": 0.14, "polarisation_of_plasmon_and_onset": "along a", "lowest_plasmon_eV": 2.01, "interband_onset_eV": null, "width_of_clear_window_above_plasmon_eV": 1.9, "reflectance_percent": {"450 nm": 14, "550 nm": 11, "633 nm": 25, "650 nm": 30}, "permittivity_at_633_nm": {"ε1": 3.5, "ε2": 0.15}, "dip_in_reflectance": {"wavelength_nm": 560, "reflectance_percent": 11}, "interband_ε2": {"0.5 eV": 2.2, "0.75 eV": 0.88, "1 eV": 0.05, "1.25 eV": 0.0, "1.5 eV": 0.0, "2 eV": 0.08, "3 eV": 0.79, "5 eV": 1.4}, "colour_CIELAB": {"L*": 43, "a*": 14, "b*": -1, "C*": 14}, "sunlight_absorbed_by_an_opaque_piece_percent": 71, "daylight_through_a_10_nm_film_percent": 94, "width_of_hyperbolic_range_eV": 1.64, "absorption_of_a_small_sphere_in_water_um2_per_um3": {"400 to 700 nm": 3.2, "700 to 1350 nm": 17}, "mean_interband_ε2_from_800_to_2500_nm": 0.48}, "structure": {"cell": {"a": 3.791, "b": 5.825, "c": 11.329}, "sites": [["Ba", "2a", 0, 0, 0], ["Ca", "4j", 0.5, 0, 0.2851], ["Ir", "2c", 0.5, 0.5, 0], ["O", "2d", 0.5, 0, 0.5], ["O", "8l", 0, 0.2341, 0.364]], "relaxed_in": "r²SCAN", "starting_structure": "a calculated one from the Alexandria database"}, "ground_state": {"method": "r²SCAN", "program": "dft", "energy_above_hull_meV_per_atom": 52, "magnetic_order": "none"}, "notes_on_the_results": {"notes": ["The free electrons' plasma energy is 2.52 eV (4.3 along a, 0.4 along b and 0.1 along c). The plasmon is given for light polarised along a, where the crystal conducts best. With the transitions between bands, the lowest plasmon lies at 2.01 eV, where that polarisation's ε₁ rises through zero and ε₂, with the free electrons' part, is 0.33. By axis, the lowest plasmons are: 2.01 eV along a, none under 8 eV (a zero at 0.16 eV is too damped) along b and none under 8 eV (a zero at 7.09 eV is too damped) along c.", "Up to 8 eV, the mean ε₂ of the transitions between bands has local peaks of 2.3 at 0.5 eV, 1.8 at 4.0 eV, 5.2 at 5.8 eV and 6.8 at 7.4 eV. For light polarised along a, the ε₂ of the transitions between bands is already over 1 at 0.3 eV, the lowest energy that is looked at, so no onset is given. But it falls under 1 higher up. Counting only energies below 5 eV, it stays there longest from 0.67 eV, and that stretch ends at 3.90 eV. It stays under 1 from the plasmon up to 3.90 eV, which is a clear window of 1.90 eV.", "At 633 nm, by axis, ε is −0.26 + 0.33i along a, 5.1 + 0.02i along b and 5.6 + 0.09i along c. Depending on the polarisation, it reflects 43% along a, 15% along b and 17% along c, a contrast of 28 points.", "Between 0.5 and 5 eV, a small sphere of it in water absorbs with its most prominent peak at 1.55 eV, where its cross-section for each volume is 109 μm² per μm³ and ε is −3.5 + 0.50i for the polarisation that absorbs most. The sphere's plasmon needs ε₁ near −3.5 and a small ε₂.", "From 0.3 eV, the lowest energy that is looked at, to 1.94 eV the crystal is hyperbolic: ε₁ is negative for one polarisation and positive for another, and in both larger in size than ε₂. The loss matters least at 1.19 eV, where ε is −9.1 + 1.1i along a, 4.6 + 0.01i along b and 4.8 + 0.00i along c. Its upper end is set by the negative ε₁, and just beyond it ε is −0.31 + 0.33i along a.", "Its free electrons move almost only along one direction. Such a metal often opens a gap by a Peierls distortion, which needs a larger cell or less symmetry than the relaxation allows.", "The remaining notes are on the crystal's structure and ground state.", "Spin–orbit coupling takes the ground state's density of states at the Fermi level from 0.21 to 0.26 per eV per atom."]}, "run_times": {"this_property": ["r²SCAN single point with independent-particle optics (9 atoms, 480 k-points, 240-point k-mesh for the optics, 99 bands, k·p interpolation between the k-points): 82 s on 4 vCPUs (AMD EPYC)."]}}